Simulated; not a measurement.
{"formula": "Rb2Cd2TeO6", "space_group": "C2/m", "property": "refractive index and optical absorption", "method": {"name": "r²SCAN by independent particles, moved to HSE06's gap, without excitons, local fields, phonons or spin–orbit coupling", "program": "dft", "known_error": "In our tests on 54 crystals with direct gaps over 1.2 eV, it missed the refractive index measured below the gap by 3% on average, while Abbe numbers were about a quarter too high, and absorption near the edge was often only half the measured."}, "notes": ["If p, d or f levels of Te form a band edge, spin–orbit coupling mixes them, which can brighten a weak or forbidden transition, though not one that parity forbids, and can shrink the spread between polarisations.", "The onsets share the error of HSE06's gap. In our tests on 31 oxides and halides of Zn, Cd, Ga, In, Ge, Sn or Sb, HSE06's gap was nearly always narrower than the measured one, by 0.55 eV on average.", "The remaining notes are on the crystal's structure and ground state.", "The gap of an oxide of Zn, Cd, In or tetravalent Sn in r²SCAN is often half the real one."], "structure": {"cell": {"a": 5.799, "b": 9.786, "c": 6.847, "beta": 108.79}, "sites": [["Rb", "4g", 0, 0.1765, 0], ["Cd", "4h", 0, 0.3356, 0.5], ["Te", "2c", 0, 0, 0.5], ["O", "4i", 0.2179, 0, 0.3331], ["O", "8j", 0.2026, 0.1435, 0.6705]], "relaxed_in": "r²SCAN", "starting_structure": "a calculated one from the Alexandria database"}, "values": {"refractive_index_at_long_wavelengths": 1.8, "electronic_permittivity": 3.24, "refractive_index_at_589_nm": 1.83, "refractive_index_at_589_nm_by_polarisation": {"perpendicular to the ab plane": 1.79, "along a": 1.86, "along b": 1.86}, "birefringence_at_long_wavelengths": 0.063, "birefringence_at_589_nm": 0.07, "abbe_number": 33, "onset_of_direct_absorption_at_1_per_μm_eV": 4.24, "onset_above_band_gap_eV": 0.93, "onset_of_direct_absorption_at_10_per_μm_eV": 4.87, "direct_absorption_at_589_nm_per_μm": 0, "efficiency_of_an_ideal_solar_cell_0.5_μm_thick_by_direct_absorption_percent": 0.2}, "ground_state": {"method": "r²SCAN", "program": "dft", "energy_above_hull_meV_per_atom": 0, "magnetic_order": "none"}, "notes_on_the_results": {"notes": ["Every transition is moved up by 1.03 eV, which makes the least direct gap 3.35 eV, as in HSE06. The band gap in HSE06 is 3.31 eV, and without phonons nothing is absorbed between the two.", "The transition across r²SCAN's least direct gap, at Γ, is forbidden or nearly so: its Kane energy 2|p|²/m is under 0.01 eV. The first transition at that point whose mean Kane energy is 1 eV or more lies 1.08 eV higher.", "Direct absorption that is under 1 per μm, but can still matter in a thick piece, begins at the least direct gap of 3.35 eV.", "Some polarisation reaches 1 per μm at 4.05 eV, and at 4.46 eV all of them do, a spread of 0.41 eV. The first polarisation lies along b and the last at 35° from a, 90° apart.", "Up to 10 eV, the mean ε₂, smoothed by 0.1 eV, has peaks of 1.7 at 6.3 eV and 3.4 at 9.6 eV."]}, "run_times": {"this_property": ["HSE06 single point with band energies (11 atoms, 48 k-points, bands at 7 k-points): 20 s on 16 vCPUs (AMD EPYC).", "r²SCAN single point with independent-particle optics (11 atoms, 100 k-points, 93 bands, k·p interpolation between the k-points): 54 s on 4 vCPUs (AMD EPYC).", "r²SCAN single point with independent-particle optics (11 atoms, 100 k-points, 1 k-point for the optics, 18 empty bands): 18 s on 4 vCPUs (AMD EPYC).", "Together these used 10 vCPU-minutes."]}}